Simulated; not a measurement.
{"formula": "MnPd5P", "space_group": "P4/mmm", "property": "Bader charges", "method": {"name": "r²SCAN, with Bader's analysis of the density", "program": "our DFT code", "known_error": "In our tests on over 100 crystals, our DFT code's and VASP's mean charges of an element differed by 0.01 e in the median, and by about 0.3 e at most, in perchlorates, where our DFT code's match a calculation with all the electrons."}, "notes": ["Sites are numbered by element in the order of the structure's list, and are given only where an element's atoms differ by 0.05 e or more.", "A Bader charge is not an oxidation state: in a salt it's usually smaller, and in an alloy it also counts how the atoms share the space.", "Our own script averages the atoms' charges, and gives any maximum of the density on a bond between two like atoms of a non-metal or metalloid to those atoms.", "Electrons between the atoms, as in an electride, count as an atom's unless the density has a maximum there.", "The remaining notes are on the crystal's structure and ground state.", "r²SCAN can give a metal moments that are too large, or that the real one lacks, and can choose the wrong order."], "structure": {"cell": {"a": 3.904, "c": 6.85}, "sites": [["Mn", "1a", 0, 0, 0], ["Pd", "1c", 0.5, 0.5, 0], ["Pd", "4i", 0, 0.5, 0.2937], ["P", "1d", 0.5, 0.5, 0.5]], "relaxed_in": "r²SCAN", "starting_structure": "a calculated one, made by putting other elements into a structure from the Materials Project or the Crystallography Open Database and relaxing it with the learned potential PET-OMat"}, "values": {"mean_charges_e": {"Mn": 0.97, "Pd": -0.21, "P": 0.08}, "charges_of_unlike_sites_e": {"Pd1": -0.39, "Pd2": -0.17}, "mean_basin_volumes_Å3": {"Mn": 11.1, "Pd": 16.2, "P": 12.2}}, "ground_state": {"method": "r²SCAN", "program": "our DFT code", "energy_above_hull_meV_per_atom": 0, "magnetic_order": "ferromagnetic"}, "run_times": {"this_property": ["Our DFT code, r²SCAN single point with Bader charges (7 atoms, 968 k-points, spin-polarised): 80 s on 4 vCPUs (AMD EPYC)."]}}